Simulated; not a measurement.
{"formula": "Sr3Pd2In9", "space_group": "Immm", "property": "optical response and colour of a metal", "method": {"name": "r²SCAN", "program": "dft", "known_error": "In our tests on 21 metals, its reflectance near 633 nm missed the measured one by 4 percentage points in the median, but by 19 to 28 in copper, TiN and AuAl₂, and in an earlier test by 38 in VN."}, "notes": ["The spectrum is that of independent particles, without local fields or spin–orbit coupling. The free electrons' damping isn't calculated, but taken as 0.1 eV. The transitions between bands are smeared by 0.1 eV, and their lifetimes, which would smooth peaks and dips, are left out.", "A reflectance is a flat surface's at normal incidence, and the colour is that of its mirror reflection in daylight. They and ε are means over polarisations. The film is free-standing and has that mean ε, and the sunlight is AM1.5G. The sphere is far smaller than the wavelength, and a value for a range is a mean over photon energy.", "The lowest plasmon is taken as the first energy at which ε₁ rises through zero with an ε₂ under 2, or under 5 if that zero is sharp. The strongest peak of energy loss can lie far higher. Over 8 eV ε₁ often grazes zero, so the plasmon can be many eV wide, and another zero could have counted. Its energy hasn't been tested against measurement."], "values": {"unscreened_plasma_energy_of_free_electrons_eV": 3.41, "least_unscreened_plasma_energy_over_polarisations_eV": 3.13, "polarisation_of_plasmon_and_onset": "along a", "lowest_plasmon_eV": 11.38, "interband_onset_eV": null, "reflectance_percent": {"450 nm": 58, "550 nm": 58, "633 nm": 61, "650 nm": 62}, "permittivity_at_633_nm": {"ε1": -4.5, "ε2": 21}, "interband_ε2": {"0.5 eV": 50, "0.75 eV": 56, "1 eV": 47, "1.25 eV": 37, "1.5 eV": 29, "2 eV": 20, "3 eV": 13, "5 eV": 5.3}, "plasmonic_quality_−ε1/ε2_at_633_nm": 0.22, "colour_CIELAB": {"L*": 81, "a*": 2, "b*": 1, "C*": 2}, "sunlight_absorbed_by_an_opaque_piece_percent": 38, "daylight_through_a_10_nm_film_percent": 23, "width_of_hyperbolic_range_eV": 0.0, "absorption_of_a_small_sphere_in_water_um2_per_um3": {"400 to 700 nm": 16, "700 to 1350 nm": 4.4}, "mean_interband_ε2_from_800_to_2500_nm": 45}, "structure": {"cell": {"a": 4.749, "b": 11.008, "c": 13.665}, "sites": [["Sr", "2a", 0, 0, 0], ["Sr", "4i", 0, 0, 0.3114], ["Pd", "4h", 0, 0.2054, 0.5], ["In", "2d", 0.5, 0, 0.5], ["In", "8l", 0, 0.2824, 0.1266], ["In", "8l", 0, 0.3649, 0.3407]], "relaxed_in": "r²SCAN", "starting_structure": "a calculated one from the Alexandria database"}, "ground_state": {"method": "r²SCAN", "program": "dft", "energy_above_hull_meV_per_atom": 46, "magnetic_order": "none"}, "notes_on_the_results": {"notes": ["The free electrons' plasma energy is 3.41 eV (3.8 along a, 3.3 along b and 3.1 along c). The plasmon is given for light polarised along a, where the crystal conducts best. That polarisation's ε₁ first rises through zero at 1.25 eV, but with an ε₂ of 23 that is too damped to count as a plasmon. The lowest zero that is sharp, or has little loss, is the plasmon at 11.38 eV.", "Up to 8 eV, the mean ε₂ of the transitions between bands has a local peak of 57 at 0.7 eV. For light polarised along a, the ε₂ of the transitions between bands is already over 1 at 0.3 eV, the lowest energy that is looked at, so no onset is given. A clear window, in which it stays under 1 just above the plasmon, is looked for only where the plasmon lies under 5 eV.", "At 633 nm, by axis, ε is 4.3 + 26i along a, −10 + 15i along b and −7.5 + 21i along c. Depending on the polarisation, it reflects 56% along a, 66% along b and 62% along c, a contrast of 10 points.", "The absorption of a small sphere of it in water has no strong, clear peak between 0.5 and 5 eV, but rises to 101 μm² per μm³ by 5 eV. The sphere's plasmon needs ε₁ near −3.5 and a small ε₂.", "From 1.26 eV to 2.05 eV, ε₁ is negative for one polarisation and positive for another, and that is the widest of several such stretches. But to count as hyperbolic it has to be larger in size than ε₂ in both, and no such range is 0.05 eV wide. Within that stretch it comes nearest at 1.84 eV, where ε is 7.3 + 22i along a, −14 + 17i along b and −9.0 + 24i along c."]}, "run_times": {"this_property": ["r²SCAN single point with independent-particle optics (14 atoms, 160 k-points, 80-point k-mesh for the optics, 217 bands, k·p interpolation between the k-points): 96 s on 4 vCPUs (AMD EPYC)."]}}